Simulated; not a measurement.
{"formula": "Ag2AuGeSe4", "space_group": "I-4", "property": "Bader charges", "method": {"name": "r²SCAN+rVV10, with Bader's analysis of the density", "program": "our DFT code", "known_error": "In our tests on over 100 crystals, our DFT code's and VASP's mean charges of an element differed by 0.01 e in the median, and by about 0.3 e at most, in perchlorates, where our DFT code's match a calculation with all the electrons."}, "notes": ["A Bader charge is not an oxidation state: in a salt it's usually smaller, and in an alloy it also counts how the atoms share the space.", "Our own script averages the atoms' charges, and gives any maximum of the density on a bond between two like atoms of a non-metal or metalloid to those atoms.", "Electrons between the atoms, as in an electride, count as an atom's unless the density has a maximum there.", "The values leave out spin–orbit coupling."], "values": {"mean_charges_e": {"Ag": 0.35, "Au": 0.07, "Ge": 0.98, "Se": -0.44}, "mean_basin_volumes_Å3": {"Ag": 22.8, "Au": 26.2, "Ge": 16.5, "Se": 28.1}}, "structure": {"cell": {"a": 5.883, "c": 11.592}, "sites": [["Ag", "2a", 0, 0, 0], ["Ag", "2c", 0, 0.5, 0.25], ["Au", "2b", 0, 0, 0.5], ["Ge", "2d", 0, 0.5, 0.75], ["Se", "8g", 0.231, 0.2638, 0.6302]], "relaxed_in": "r²SCAN+rVV10", "starting_structure": "a calculated one from the Alexandria database"}, "ground_state": {"method": "r²SCAN+rVV10", "program": "our DFT code", "energy_above_hull_meV_per_atom": 92, "magnetic_order": "none"}, "run_times": {"this_property": ["Our DFT code, r²SCAN+rVV10 single point with Bader charges (8 atoms, 432 k-points): 53 s on 4 vCPUs (AMD EPYC)."]}}